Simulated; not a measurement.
{"series": "Selective deposition: RuCpEt(CO)₂ [dicarbonyl(cyclopentadienyl)(ethyl)ruthenium] on each surface", "what_changes": "the surface", "about": "These values are gathered from the members' own records, and the series may have further members that aren't given here. A pair of members is compared in the methods that have both. The methods disagree on it if two put it in opposite orders, each by more than any stated margin, and it's otherwise too close to tell if one is within that margin. Signs are counted likewise. A percentage is null where the mean size is within the margin. Agreement between methods doesn't show that they're right.", "quantities": [{"quantity": "the whole molecule's adsorption energy, in eV", "methods_and_checks": ["Plane-wave PAW DFT on slabs in the DFT code. Learned potentials proposed the structures, r²SCAN+rVV10 converged them, and any other method is a single point on those. Energies have no zero-point terms. The fastest of the searched reactions is taken for each member, by transition-state theory at 250 °C and 10 Pa, so its sort can change along the series. No rate can exceed the gas's collisions with a site. A star marks what is bound to the surface, and an amorphous face is one small patch, whose sites may not be typical. A product can fall back until its by-product leaves, or until a further step uses it up, which is assumed to take a second. An H atom that splits off an arriving molecule on a metal is assumed not to return. This method's transition states missed our check against measurements: r²SCAN+rVV10 put 18 of 19, mostly of small molecules on silicon and metals, lower against the gas than experiments do, and was off by 0.38 eV on average (76% of their mean size, or 3.7 decades in a rate at 250 °C), and rev-vdW-DF2 by 0.30 eV (59%). A second check judged r²SCAN+rVV10's mean errors by pass marks that we fixed beforehand. Its measurements are mostly of small molecules, and its desorptions mostly of weakly bound ones, near 200 K. The 55 free-energy barriers to desorption from metals were 22% off, mostly too high, which passes, but is no better than guessing one value for all (rev-vdW-DF2 was 30% off, mostly too low, and misses). Without Au and Ag r²SCAN+rVV10's error is 32%, which would miss. The 31 on bare oxides and graphite were 18% off, which passes (rev-vdW-DF2 was 29% off, and misses). The 20 prefactors of desorption were 1.5 decades off, mostly too high, which only just passes, but is no better than guessing one value for all. The 16 free-energy barriers to a first reaction on metals were 26% off, mostly too low, which misses (rev-vdW-DF2 was 26% off, mostly too low, and misses). The 14 free-energy barriers to a layer's decomposition on metals were 51% off, mostly too high, which misses, and is no better than guessing one value for all (rev-vdW-DF2 was 50% off, and misses). The worst was four times too high, in a perfect layer that left its fragments no free site, and 3 more layers gave no value. The 10 chances that a precursor reacts at a collision were 4.2 decades off, too high in 8, which misses, and is no better than guessing one value for all (rev-vdW-DF2 was 4.0 decades off, too high in 8, and misses). About half of those references are our estimates from the dose that saturates a face, whereas the calculation is for its best site. The 12 chances that H₂ or CH₄ reacts at a collision with a metal were 1.6 decades off, too high in 12, which passes (rev-vdW-DF2 was 1.0 decades off, too high in 10, and passes). The 43 full layers' densities were 27% off, which misses. On metals the outcome was right for 42 of 43 molecules that react on heating, and 18 of 27 that leave whole, which misses. Another 5 of its slowest cases hadn't ended. No rate was checked for a precursor of Mo, Ru or Hf, on a native oxide, or for any precursor on a layer. These are calculated steps on ideal slabs, and no forecast of whether or where a film grows, even where the methods agree. A rule that we built on such steps called 22 of 50 published cases of selective deposition rightly (44%), where always saying “no selectivity” gets 25."], "members": [{"member": "AlN(0001), with NH₂ on three in four of the top Al atoms and NH₃ on the rest", "r²SCAN+rVV10": -0.66, "rev-vdW-DF2": -0.53, "optB88-vdW": -0.75, "HSE06-D3(BJ)": -0.65, "ωB97M-V": -0.71}, {"member": "Cu₂O(100) with 5.6 bridging OH per nm² (a model of copper's native oxide)", "note": "D3's coefficients for Ru switch near these structures, by a step of about 0.12 eV for each such atom, so HSE06-D3(BJ)'s values are less sure.", "r²SCAN+rVV10": -0.84, "rev-vdW-DF2": -0.65, "optB88-vdW": -0.86, "HSE06-D3(BJ)": -0.93}, {"member": "Si(100)-(2×1), with one H on each dimer atom", "note": "D3's coefficients for Ru switch near these structures, by a step of about 0.12 eV for each such atom, so HSE06-D3(BJ)'s values are less sure. Our H-terminated Si(100) is taken to keep all its H, but a dimer's loss of H₂ costs only 2.2 eV on average in r²SCAN+rVV10. So a hot face has some bare dimers, whose reactions are left out, and can outweigh those that are given.", "r²SCAN+rVV10": -0.51, "rev-vdW-DF2": -0.48, "optB88-vdW": -0.68, "HSE06-D3(BJ)": -0.63, "ωB97M-V": -0.62}, {"member": "a disordered RuO₂ layer on Ru(0001), with 3.8 OH per nm² (a model of ruthenium's native oxide)", "r²SCAN+rVV10": -1.13, "rev-vdW-DF2": -0.82, "optB88-vdW": -1.09}, {"member": "amorphous Al₂O₃ with 7.2 OH per nm²", "note": "One of the face's protons moved to, or well towards, another atom under the bound molecule. The binding includes that, and no barrier to it was searched for. D3's coefficients for Ru switch near these structures, by a step of about 0.11 eV for each such atom, so HSE06-D3(BJ)'s values are less sure.", "r²SCAN+rVV10": -0.99, "rev-vdW-DF2": -0.82, "optB88-vdW": -1.05, "HSE06-D3(BJ)": -1.04, "ωB97M-V": -1.0}, {"member": "amorphous HfO₂ with 6.7 OH per nm²", "note": "D3's coefficients for Ru switch near these structures, by a step of about 0.10 eV for each such atom, so HSE06-D3(BJ)'s values are less sure.", "r²SCAN+rVV10": -1.05, "rev-vdW-DF2": -0.86, "optB88-vdW": -1.15, "HSE06-D3(BJ)": -1.26, "ωB97M-V": -1.1}, {"member": "amorphous SiO₂ with 4.1 OH per nm²", "note": "D3's coefficients for Ru switch near these structures, by a step of about 0.08 eV for each such atom, so HSE06-D3(BJ)'s values are less sure.", "r²SCAN+rVV10": -1.08, "rev-vdW-DF2": -0.96, "optB88-vdW": -1.32, "HSE06-D3(BJ)": -1.16, "ωB97M-V": -1.03}, {"member": "amorphous Si₃N₄ with 4.3 NH₂ and 4.3 NH per nm²", "note": "D3's coefficients for Ru switch near these structures, by a step of about 0.13 eV for each such atom, so HSE06-D3(BJ)'s values are less sure.", "r²SCAN+rVV10": -0.81, "rev-vdW-DF2": -0.7, "optB88-vdW": -0.93, "HSE06-D3(BJ)": -0.91, "ωB97M-V": -0.87}, {"member": "amorphous Ta₂O₅ with 4.7 OH per nm²", "note": "D3's coefficients for Ru switch near these structures, by a step of about 0.09 eV for each such atom, so HSE06-D3(BJ)'s values are less sure.", "r²SCAN+rVV10": -1.15, "rev-vdW-DF2": -0.99, "optB88-vdW": -1.3, "HSE06-D3(BJ)": -1.34}, {"member": "amorphous TiO₂ with 4.1 OH per nm²", "note": "D3's coefficients for Ru switch near these structures, by a step of about 0.11 eV for each such atom, so HSE06-D3(BJ)'s values are less sure.", "r²SCAN+rVV10": -0.97, "rev-vdW-DF2": -0.82, "optB88-vdW": -1.16, "HSE06-D3(BJ)": -1.17, "ωB97M-V": -1.04}, {"member": "amorphous WO₃ with 4.1 OH per nm² (a model of tungsten's native oxide)", "note": "D3's coefficients for W switch near these structures, by a step of about 0.13 eV for each such atom, so HSE06-D3(BJ)'s values are less sure.", "r²SCAN+rVV10": -0.82, "rev-vdW-DF2": -0.66, "optB88-vdW": -0.93}, {"member": "bare C54-TiSi₂(001)", "note": "The face has rearranged under the bound molecule, in that 1 of its Si–Si bonds parted. The binding includes that, and no barrier to it was searched for. The bound molecule has a bond far longer than in the gas (C–O, by 28%), so it's only loosely called whole.", "r²SCAN+rVV10": -2.82, "rev-vdW-DF2": -2.55, "optB88-vdW": -2.45}, {"member": "bare Co(0001)", "r²SCAN+rVV10": -2.29, "rev-vdW-DF2": -2.0, "optB88-vdW": -1.93}, {"member": "bare Mo(110)", "r²SCAN+rVV10": -4.31, "rev-vdW-DF2": -3.86, "optB88-vdW": -3.69}, {"member": "bare Pt(111)", "r²SCAN+rVV10": -2.7, "rev-vdW-DF2": -2.14, "optB88-vdW": -2.18}, {"member": "bare Ru(0001)", "r²SCAN+rVV10": -3.23, "rev-vdW-DF2": -2.72, "optB88-vdW": -2.55}, {"member": "bare TiN(100)", "r²SCAN+rVV10": -1.76, "rev-vdW-DF2": -1.28, "optB88-vdW": -1.52}, {"member": "bare W(110)", "r²SCAN+rVV10": -4.51, "rev-vdW-DF2": -3.9, "optB88-vdW": -3.64}, {"member": "bare cubic TaN(100), distorted", "note": "Our TaN(100) has only three planes, which may be too few. ", "r²SCAN+rVV10": -2.98, "rev-vdW-DF2": -2.53, "optB88-vdW": -2.66}, {"member": "hydroxylated monoclinic ZrO₂(-111), with 4.5 bridging OH per nm²", "note": "D3's coefficients for Ru switch near these structures, by a step of about 0.12 eV for each such atom, so HSE06-D3(BJ)'s values are less sure.", "r²SCAN+rVV10": -0.96, "rev-vdW-DF2": -0.71, "HSE06-D3(BJ)": -1.05, "ωB97M-V": -0.96}, {"member": "methylated amorphous SiO₂ (a model of SiOCH), with 2.8 Si–CH₃ and 1.4 OH per nm²", "note": "D3's coefficients for Ru switch near these structures, by a step of about 0.09 eV for each such atom, so HSE06-D3(BJ)'s values are less sure.", "r²SCAN+rVV10": -0.77, "rev-vdW-DF2": -0.7, "optB88-vdW": -0.99, "HSE06-D3(BJ)": -0.85, "ωB97M-V": -0.78}, {"member": "β-Si₃N₄(0001) with 6.0 OH and 6.0 NH per nm²", "note": "D3's coefficients for Ru switch near these structures, by a step of about 0.11 eV for each such atom, so HSE06-D3(BJ)'s values are less sure.", "r²SCAN+rVV10": -0.74, "rev-vdW-DF2": -0.57, "optB88-vdW": -0.82, "HSE06-D3(BJ)": -0.71, "ωB97M-V": -0.75}]}, {"quantity": "the energy of the fastest reaction's top, from the reactants, in eV", "methods_and_checks": ["Plane-wave PAW DFT on slabs in the DFT code. Learned potentials proposed the structures, r²SCAN+rVV10 converged them, and any other method is a single point on those. Energies have no zero-point terms. The fastest of the searched reactions is taken for each member, by transition-state theory at 250 °C and 10 Pa, so its sort can change along the series. No rate can exceed the gas's collisions with a site. A star marks what is bound to the surface, and an amorphous face is one small patch, whose sites may not be typical. A product can fall back until its by-product leaves, or until a further step uses it up, which is assumed to take a second. An H atom that splits off an arriving molecule on a metal is assumed not to return. This method's transition states missed our check against measurements: r²SCAN+rVV10 put 18 of 19, mostly of small molecules on silicon and metals, lower against the gas than experiments do, and was off by 0.38 eV on average (76% of their mean size, or 3.7 decades in a rate at 250 °C), and rev-vdW-DF2 by 0.30 eV (59%). A second check judged r²SCAN+rVV10's mean errors by pass marks that we fixed beforehand. Its measurements are mostly of small molecules, and its desorptions mostly of weakly bound ones, near 200 K. The 55 free-energy barriers to desorption from metals were 22% off, mostly too high, which passes, but is no better than guessing one value for all (rev-vdW-DF2 was 30% off, mostly too low, and misses). Without Au and Ag r²SCAN+rVV10's error is 32%, which would miss. The 31 on bare oxides and graphite were 18% off, which passes (rev-vdW-DF2 was 29% off, and misses). The 20 prefactors of desorption were 1.5 decades off, mostly too high, which only just passes, but is no better than guessing one value for all. The 16 free-energy barriers to a first reaction on metals were 26% off, mostly too low, which misses (rev-vdW-DF2 was 26% off, mostly too low, and misses). The 14 free-energy barriers to a layer's decomposition on metals were 51% off, mostly too high, which misses, and is no better than guessing one value for all (rev-vdW-DF2 was 50% off, and misses). The worst was four times too high, in a perfect layer that left its fragments no free site, and 3 more layers gave no value. The 10 chances that a precursor reacts at a collision were 4.2 decades off, too high in 8, which misses, and is no better than guessing one value for all (rev-vdW-DF2 was 4.0 decades off, too high in 8, and misses). About half of those references are our estimates from the dose that saturates a face, whereas the calculation is for its best site. The 12 chances that H₂ or CH₄ reacts at a collision with a metal were 1.6 decades off, too high in 12, which passes (rev-vdW-DF2 was 1.0 decades off, too high in 10, and passes). The 43 full layers' densities were 27% off, which misses. On metals the outcome was right for 42 of 43 molecules that react on heating, and 18 of 27 that leave whole, which misses. Another 5 of its slowest cases hadn't ended. No rate was checked for a precursor of Mo, Ru or Hf, on a native oxide, or for any precursor on a layer. These are calculated steps on ideal slabs, and no forecast of whether or where a film grows, even where the methods agree. A rule that we built on such steps called 22 of 50 published cases of selective deposition rightly (44%), where always saying “no selectivity” gets 25."], "members": [{"member": "AlN(0001), with NH₂ on three in four of the top Al atoms and NH₃ on the rest", "note": "RuCpEt(CO)₂ → Ru(C₅H₅)Et(CO)* + CO. Another proposed path, which might be lower, came to nothing in DFT.", "r²SCAN+rVV10": 1.59, "rev-vdW-DF2": 1.68, "optB88-vdW": 1.35, "HSE06-D3(BJ)": 1.53, "ωB97M-V": 1.24}, {"member": "Cu₂O(100) with 5.6 bridging OH per nm² (a model of copper's native oxide)", "note": "O–H* + RuCpEt(CO)₂ → O–RuEt(CO)₂* + CpH. A stretch of its way has no located saddle, and a higher one may lie there. In r²SCAN+rVV10 its products lie 0.33 eV above that top, which can matter more to its rate. D3's coefficients for Ru switch near these structures, by a step of about 0.12 eV for each such atom, so HSE06-D3(BJ)'s values are less sure.", "r²SCAN+rVV10": 0.47, "rev-vdW-DF2": 0.8, "optB88-vdW": 0.55, "HSE06-D3(BJ)": 0.79}, {"member": "Si(100)-(2×1), with one H on each dimer atom", "note": "Si–H* + RuCpEt(CO)₂ → Si–RuEt(CO)₂* + CpH. D3's coefficients for Ru switch near these structures, by a step of about 0.12 eV for each such atom, so HSE06-D3(BJ)'s values are less sure. Our H-terminated Si(100) is taken to keep all its H, but a dimer's loss of H₂ costs only 2.2 eV on average in r²SCAN+rVV10. So a hot face has some bare dimers, whose reactions are left out, and can outweigh those that are given.", "r²SCAN+rVV10": 1.33, "rev-vdW-DF2": 1.28, "optB88-vdW": 1.13, "ωB97M-V": 1.57}, {"member": "a disordered RuO₂ layer on Ru(0001), with 3.8 OH per nm² (a model of ruthenium's native oxide)", "note": "RuCpEt(CO)₂ → C₉H₉O₂Ru* + H*, by C–H scission.", "r²SCAN+rVV10": -0.29, "rev-vdW-DF2": -0.2, "optB88-vdW": -0.44}, {"member": "amorphous Al₂O₃ with 7.2 OH per nm²", "note": "O–H* + RuCpEt(CO)₂ → O–RuEt(CO)₂* + CpH. One of the face's protons moved to, or well towards, another atom under the bound molecule. The binding includes that, and no barrier to it was searched for. D3's coefficients for Ru switch near these structures, by a step of about 0.11 eV for each such atom, so HSE06-D3(BJ)'s values are less sure.", "r²SCAN+rVV10": 0.29, "rev-vdW-DF2": 0.51, "optB88-vdW": 0.11, "HSE06-D3(BJ)": 0.38, "ωB97M-V": 0.65}, {"member": "amorphous HfO₂ with 6.7 OH per nm²", "note": "O–H* + RuCpEt(CO)₂ → O–RuEt(CO)₂* + CpH. A stretch of its way has no located saddle, and a higher one may lie there. D3's coefficients for Ru switch near these structures, by a step of about 0.10 eV for each such atom, so HSE06-D3(BJ)'s values are less sure.", "rev-vdW-DF2": 0.55, "optB88-vdW": 0.25, "HSE06-D3(BJ)": 0.39, "ωB97M-V": 0.67}, {"member": "amorphous SiO₂ with 4.1 OH per nm²", "note": "O–H* + RuCpEt(CO)₂ → O–Ru(C₅H₅)(CO)₂* + C₂H₆. Its top is the highest structure on the lowest way through all that DFT's search calculated, and may be no true saddle. D3's coefficients for Ru switch near these structures, by a step of about 0.08 eV for each such atom, so HSE06-D3(BJ)'s values are less sure.", "r²SCAN+rVV10": 0.11, "rev-vdW-DF2": 0.14, "optB88-vdW": -0.15, "HSE06-D3(BJ)": 0.06, "ωB97M-V": 0.06}, {"member": "amorphous Si₃N₄ with 4.3 NH₂ and 4.3 NH per nm²", "note": "RuCpEt(CO)₂ → RuC₉H₁₀O₂*, with new covalent bonds. D3's coefficients for Ru switch near these structures, by a step of about 0.13 eV for each such atom, so HSE06-D3(BJ)'s values are less sure.", "r²SCAN+rVV10": 0.36, "rev-vdW-DF2": 0.39, "optB88-vdW": 0.23, "HSE06-D3(BJ)": 0.27, "ωB97M-V": 0.44}, {"member": "amorphous Ta₂O₅ with 4.7 OH per nm²", "note": "O–H* + RuCpEt(CO)₂ → O–Ru(C₅H₅)(CO)₂* + C₂H₆. D3's coefficients for Ru switch near these structures, by a step of about 0.09 eV for each such atom, so HSE06-D3(BJ)'s values are less sure.", "r²SCAN+rVV10": -0.01, "rev-vdW-DF2": 0.09, "optB88-vdW": -0.19, "HSE06-D3(BJ)": -0.17, "ωB97M-V": -0.01}, {"member": "amorphous TiO₂ with 4.1 OH per nm²", "note": "O–H* + RuCpEt(CO)₂ → O–Ru(C₅H₅)(CO)₂* + C₂H₆. D3's coefficients for Ru switch near these structures, by a step of about 0.11 eV for each such atom, so HSE06-D3(BJ)'s values are less sure.", "r²SCAN+rVV10": 0.16, "rev-vdW-DF2": 0.21, "optB88-vdW": -0.09, "HSE06-D3(BJ)": -0.03, "ωB97M-V": 0.1}, {"member": "amorphous WO₃ with 4.1 OH per nm² (a model of tungsten's native oxide)", "note": "O–H* + RuCpEt(CO)₂ → O–Ru(C₅H₅)(CO)₂* + C₂H₆. Another proposed path, which might be lower, came to nothing in DFT. D3's coefficients for W switch near these structures, by a step of about 0.13 eV for each such atom, so HSE06-D3(BJ)'s values are less sure.", "r²SCAN+rVV10": -0.05, "rev-vdW-DF2": 0.05, "optB88-vdW": -0.19, "HSE06-D3(BJ)": -0.18}, {"member": "bare C54-TiSi₂(001)", "note": "RuCpEt(CO)₂ → C₉H₉O₂Ru* + H*, by C–H scission. The face has rearranged under the bound molecule, in that 1 of its Si–Si bonds parted. The binding includes that, and no barrier to it was searched for. The bound molecule has a bond far longer than in the gas (C–O, by 28%), so it's only loosely called whole.", "rev-vdW-DF2": -1.84, "optB88-vdW": -1.7}, {"member": "bare Co(0001)", "note": "RuCpEt(CO)₂ → C₉H₉O₂Ru* + H*, by C–H scission.", "r²SCAN+rVV10": -1.94, "rev-vdW-DF2": -1.73, "optB88-vdW": -1.59}, {"member": "bare Mo(110)", "note": "RuCpEt(CO)₂ → C₉H₉O₂Ru* + H*, by C–H scission.", "r²SCAN+rVV10": -4.14, "rev-vdW-DF2": -3.68, "optB88-vdW": -3.39}, {"member": "bare Pt(111)", "note": "RuCpEt(CO)₂ → C₉H₉O₂Ru* + H*, by C–H scission.", "r²SCAN+rVV10": -2.08, "rev-vdW-DF2": -1.48, "optB88-vdW": -1.41}, {"member": "bare Ru(0001)", "note": "RuCpEt(CO)₂ → C₉H₉O₂Ru* + H*, by C–H scission. Another proposed path, which might be lower, came to nothing in DFT.", "r²SCAN+rVV10": -3.04, "rev-vdW-DF2": -2.52, "optB88-vdW": -2.23}, {"member": "bare TiN(100)", "note": "RuCpEt(CO)₂ → Ru(C₅H₅)(CO)₂* + Et*. Another reaction is quicker, but mostly turns back (RuCpEt(CO)₂ → RuC₉H₁₀O₂*, with new covalent bonds).", "rev-vdW-DF2": -0.06, "optB88-vdW": -0.29}, {"member": "bare W(110)", "note": "RuCpEt(CO)₂ → C₉H₉O₂Ru* + H*, by C–H scission.", "r²SCAN+rVV10": -4.34, "rev-vdW-DF2": -3.73, "optB88-vdW": -3.43}, {"member": "bare cubic TaN(100), distorted", "note": "RuCpEt(CO)₂ → Ru(C₅H₅)(CO)₂* + Et*. Our TaN(100) has only three planes, which may be too few. ", "r²SCAN+rVV10": -2.4, "rev-vdW-DF2": -1.95, "optB88-vdW": -2.04}, {"member": "hydroxylated monoclinic ZrO₂(-111), with 4.5 bridging OH per nm²", "note": "O–H* + RuCpEt(CO)₂ → O–RuEt(CO)₂* + CpH. Its rate has the by-product leave before the product takes its settled form. If the two go together, the reaction may last more readily than its rate says, by up to 3.2 decades in r²SCAN+rVV10 at 250 °C. In r²SCAN+rVV10 its products lie 0.86 eV above that top, which can matter more to its rate. D3's coefficients for Ru switch near these structures, by a step of about 0.12 eV for each such atom, so HSE06-D3(BJ)'s values are less sure.", "rev-vdW-DF2": 0.52, "optB88-vdW": 0.19, "HSE06-D3(BJ)": 0.26, "ωB97M-V": 0.8}, {"member": "methylated amorphous SiO₂ (a model of SiOCH), with 2.8 Si–CH₃ and 1.4 OH per nm²", "note": "O–H* + RuCpEt(CO)₂ → O–RuEt(CO)₂* + CpH. In r²SCAN+rVV10 its products lie 0.72 eV above that top, which can matter more to its rate. D3's coefficients for Ru switch near these structures, by a step of about 0.09 eV for each such atom, so HSE06-D3(BJ)'s values are less sure.", "r²SCAN+rVV10": 0.52, "rev-vdW-DF2": 0.6, "optB88-vdW": 0.27, "HSE06-D3(BJ)": 0.53, "ωB97M-V": 0.83}, {"member": "β-Si₃N₄(0001) with 6.0 OH and 6.0 NH per nm²", "note": "O–H* + RuCpEt(CO)₂ → O–Ru(C₅H₅)(CO)₂* + C₂H₆. D3's coefficients for Ru switch near these structures, by a step of about 0.11 eV for each such atom, so HSE06-D3(BJ)'s values are less sure.", "r²SCAN+rVV10": 0.66, "rev-vdW-DF2": 0.69, "optB88-vdW": 0.47, "HSE06-D3(BJ)": 0.64, "ωB97M-V": 0.62}]}, {"quantity": "the fastest reaction's barrier from the bound molecule, in eV"}, {"quantity": "the fastest reaction's effective free-energy barrier G at 250 °C and 10 Pa, in eV, such that its rate for a site is (kT/h) exp(−G/kT)"}]}